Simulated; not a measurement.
{"property": "capture of carriers at a defect's level", "host": "zinc-blende GaAs", "formula": "GaAs", "space_group": "F-43m", "defect": "Cr on a site of Ga", "symbol": "Cr_Ga", "level": "(0/-1)", "series": ["Capture at the levels of Cr_Ga in zinc-blende GaAs", "Capture at the (0/-1) level of Cr_Ga in zinc-blende GaAs, alone and with a neighbouring defect", "Capture at the (0/-1) level of defects on a site of Ga in zinc-blende GaAs", "Capture at the (0/-1) level of Cr on a cation's site, in several hosts"], "method": "Every value is calculated by DFT, and not measured, in our plane-wave PAW DFT code. Each is under its method's name: the screened hybrid HSE06; DD-r²SCAN, which is r²SCAN with a share of 1/ε∞ = 0.086 of unscreened exact exchange; the middle-range hybrid HISS; or plain r²SCAN, whose gap is too narrow. The cell has 216 sites, on r²SCAN's lattice, with one mean-value k-point and smooth cutoffs centred on 390 eV (HSE06 and HISS) and 480 eV (DD-r²SCAN and r²SCAN). The defect's runs and the band edges take large frozen cores for As. Each charge's start came from a search of many sites, shapes and spins in r²SCAN and HSE06. HSE06 relaxed those starts. To find two states that a downhill path joins, one charge's structure is then given the other charge and relaxed. Each method relaxed both states at those spins, and followed each along the line through the minima, with closed shells kept unpolarised. Lower electronic states were searched for at both minima's structures, and not at the other points. The points take a looser SCF tolerance than the default, which moved a test's energy by under 0.2 meV. Where the carrier leaves its orbital on the defect, the difference of the two curves is extended as a straight line. Levels have Kumagai and Oba's correction (Phys. Rev. B 89, 195205), and count from that method's own band edges. The ions beyond the cell are added, as a second vibration that a point charge displaces, to the relaxation energies, Huang–Rhys factors, light, barriers and cross-sections. Cross-sections follow Alkauskas, Yan and Van de Walle (Phys. Rev. B 90, 075202), on each method's anharmonic curves. All take HSE06's electron–phonon coupling with the bands within 26 meV of the edge, uncorrected for the cell's charge, and a point charge's Sommerfeld factor at HSE06's harmonic mean mass. That analysis is by our own code. There is no spin–orbit coupling, dispersion term, vibrational entropy or narrowing of the gap by vibrations.", "lab_check": {"result": "This kind missed most of the marks that were set before it was compared with measurements. Only its levels passed. The figures are HSE06's, mostly for Si, Ge and GaN, and no gate oxide or silicon nitride was checked.", "levels": "Passed in HSE06 and DD-r²SCAN, and missed in the other two. 55 of 57 were found, and missed by 0.13 eV on average (10% of the gap), and by up to 0.67. DD-r²SCAN's missed by 0.13, HISS's by 0.18 and r²SCAN's by 0.28. Differences within a host missed by 0.14 eV, which is 90% of their mean size, though those over 0.2 eV had the right sign in 93% of pairs. The only three in oxides (Ga₂O₃ and ZnO) were all about 0.4 eV too shallow (34 to 71% of their depth). HSE06's gaps of GaN and AlN are 8% too narrow, and the other hybrids' 5 to 16% too wide. Oxides' gaps may be further off.", "relaxation_energies": "Missed. 20 were too large by 0.17 eV on average (53% of the measured mean), as an offset and not a factor, and the other hybrids' were larger still. In GaN about 0.07 eV of that comes from how the measured ones are defined. Changes within a host were good to 28%, and those over 0.1 eV had the right sign in 96% of pairs. Ten phonon energies were 37% too low, largely as they leave out the ions beyond the cell.", "light": "Missed. All 16 energies were too low, by 0.45 eV on average (17%; DD-r²SCAN's missed by 12% and HISS's by 11%) and by up to 1.3 in ZnO, though changes over 0.2 eV within a host all had the right sign. Ten widths in GaN were within 11% on average, but their order was unreliable.", "cross_sections": "Missed badly. 30 of 44 got a value. The 16 that release under three times their relaxation energy were off by a median factor of 10, and by up to 10⁵. The other 14 were off by a median factor of about 6,000, and by up to 10¹⁰ or more, nearly all too low, as were all 7 at attractive centres.", "barriers": "Missed. The cross-sections' own had a value for only 11, which missed by 0.02 eV on average, or as much as their size. Of the 16 classical barriers on the curves, 8 were under 0.1 eV, and the rest were 0.12 to 2.3 eV. So a high barrier or a small cross-section here doesn't show that the real capture is slow."}, "known_error": "A random sample, of 69 levels of 25 defects, was repeated in HSE06 in a cell about twice as large, at one k-point. In gaps over 2 eV the levels moved by 0.3% of the gap on average, the relaxation energies by 1.5% of their mean and the barriers by 5% of theirs. In narrower gaps those were 1.3%, 7% and 27%, the last mostly in a few cases. Cross-sections typically moved under twofold, but at worst by over 10⁵ (in Ge). By the later, fuller set of those repeats, about one in nine distances between the minima, and one in seven Huang–Rhys factors, moved by 10% or more. Searching 26 crossings in all coordinates changed their barriers by about 20% of their mean, and lowered 5 by over 0.1 eV. In a small cell, VASP's HSE06 repeated 172 sums of the two relaxation energies to 0.3% of their mean in the wider gaps, and to 0.5% in the narrower. In one more it ended in another electronic state, and was 55% higher. A barrier that rests on an extended curve is rough. Searching 47 defects again, with three times the random moves, found a state that was over 0.1 eV lower at 5 of their 154 stable charges (3%), all in oxides.", "definitions": "Q is the mass-weighted distance along the straight line from the higher charge's minimum (x = 0) to the lower's (x = 1). A charge's relaxation energy is its energy at the other's structure above its own minimum. Its phonon energy is from the cell's curvature along Q about that minimum, and its Huang–Rhys factor counts the phonons in its relaxation. A barrier on the curves is the least classical energy at which the two states meet, with the carrier at its band's edge. Tunnelling or a crossing off the line can make a real activation energy far lower, and a repulsive centre's field adds to it. Marcus's is (released − λ)²/4λ, for the mean relaxation energy λ, where the two are within twofold. A capture is inverted if it releases more than the final charge's relaxation energy. Light's energies are vertical ones, between the level and that band's edge. They're given where they lie in the gap and both charges keep the carrier on the defect, and don't show that it glows. A width is at half height, for a Gaussian. It takes one vibration along the line for all those in the cell, and so is narrower than they would give wherever soft and stiff ones both take part. A cross-section is for direct capture by many phonons alone, into one final structure, and is the coefficient over √(3kT/m), with the density-of-states mass. It leaves out capture through excited or hydrogen-like states, other vibrations, Auger capture and light, so a real one can be far larger. The carrier is taken to be in its band, though many oxides trap holes by themselves. A host's atom between the sites, with an empty site beside it, has sometimes just swung aside by about 1 Å, with its bonds whole. A small v is a vacancy.", "notes_with_values_in_HSE06_unless_they_name_another_method": ["Some of these results are doubtful; see the notes after them."], "band_gap_eV": {"HSE06": 1.35, "DD-r²SCAN": 1.35, "HISS": 1.72, "r²SCAN": 0.96}, "level_above_valence_band_eV": {"HSE06": 0.62, "DD-r²SCAN": 0.75, "HISS": 0.53, "r²SCAN": 0.68}, "distance_between_the_minima_u½Å": {"HSE06": 2.78, "DD-r²SCAN": 2.35, "HISS": 2.52, "r²SCAN": 2.35}, "longest_move_of_an_atom_Å": {"HSE06": 0.13, "DD-r²SCAN": 0.11, "HISS": 0.12, "r²SCAN": 0.1}, "part_of_each_relaxation_energy_from_ions_beyond_the_cell_eV": 0.01, "states": [{"charge": 0, "net_spin_μB": 3, "structure_in_HSE06": "One Cr lies on a 4-fold site of Ga, with 4 As at 2.46 to 2.47 Å.", "relaxation_energy_eV": {"HSE06": 0.15, "DD-r²SCAN": 0.13, "HISS": 0.15, "r²SCAN": 0.12}, "phonon_energy_meV": {"HSE06": 12, "DD-r²SCAN": 13, "HISS": 14, "r²SCAN": 13}, "Huang_Rhys_factor": {"HSE06": 12.0, "DD-r²SCAN": 9.2, "HISS": 11.0, "r²SCAN": 8.7}}, {"charge": -1, "net_spin_μB": 4, "structure_in_HSE06": "One Cr lies on a 4-fold site of Ga, with 4 As at 2.48 to 2.50 Å.", "relaxation_energy_eV": {"HSE06": 0.14, "DD-r²SCAN": 0.13, "HISS": 0.15, "r²SCAN": 0.12}, "phonon_energy_meV": {"HSE06": 12, "DD-r²SCAN": 13, "HISS": 14, "r²SCAN": 13}, "Huang_Rhys_factor": {"HSE06": 11.0, "DD-r²SCAN": 8.9, "HISS": 10.0, "r²SCAN": 8.5}}], "electron_capture": {"reaction": "Cr_Ga(0) + e⁻ → Cr_Ga(-1)", "centre": "neutral", "energy_released_eV": {"HSE06": 0.73, "DD-r²SCAN": 0.6, "HISS": 1.19, "r²SCAN": 0.28}, "barrier_rests_on_an_extended_curve_in": "HSE06, DD-r²SCAN, HISS and r²SCAN", "barrier_on_the_curves_eV": {"HSE06": 0.68, "DD-r²SCAN": 0.45, "HISS": 1.78, "r²SCAN": 0.06}, "Marcus's_barrier_eV": {"HSE06": 0.6, "DD-r²SCAN": 0.44, "HISS": 1.75, "r²SCAN": 0.06}, "emitted_light_eV": {"HSE06": 0.59, "DD-r²SCAN": 0.47, "HISS": 1.04, "r²SCAN": 0.17}, "its_width_at_0_K_eV": {"HSE06": 0.1, "DD-r²SCAN": 0.1, "HISS": 0.11, "r²SCAN": 0.1}, "absorbed_light_that_frees_the_carrier_eV": {"HSE06": 0.88, "DD-r²SCAN": 0.73, "HISS": 1.34, "r²SCAN": 0.4}, "doubts_on_the_cross_section": "In HSE06 the capture releases over three times its relaxation energy, where one vibration gives far too little, and other routes usually take over. The coupling along the line is very weak, as it is where symmetry forbids it, so other vibrations, or a band just past the edge, may carry the capture.", "direct_multiphonon_cross_section_at_300_K_cm²": {"HSE06": "under 1e-24", "DD-r²SCAN": "under 1e-24", "HISS": "under 1e-24", "r²SCAN": 5e-20}, "in_HSE06": {"coupling_eV_per_u½Å": 0.0001, "coupling_taken_at": "Cr_Ga(-1)", "Sommerfeld_factor_at_300_K": 1.0}}, "hole_capture": {"reaction": "Cr_Ga(-1) + h⁺ → Cr_Ga(0)", "centre": "attractive", "energy_released_eV": {"HSE06": 0.62, "DD-r²SCAN": 0.75, "HISS": 0.53, "r²SCAN": 0.68}, "barrier_rests_on_an_extended_curve_in": "HSE06, DD-r²SCAN, HISS and r²SCAN", "barrier_on_the_curves_eV": {"HSE06": 0.39, "DD-r²SCAN": 0.77, "HISS": 0.24, "r²SCAN": 0.68}, "Marcus's_barrier_eV": {"HSE06": 0.38, "DD-r²SCAN": 0.74, "HISS": 0.23, "r²SCAN": 0.66}, "emitted_light_eV": {"HSE06": 0.47, "DD-r²SCAN": 0.62, "HISS": 0.38, "r²SCAN": 0.56}, "its_width_at_0_K_eV": {"HSE06": 0.11, "DD-r²SCAN": 0.11, "HISS": 0.12, "r²SCAN": 0.1}, "absorbed_light_that_frees_the_carrier_eV": {"HSE06": 0.76, "DD-r²SCAN": 0.87, "HISS": 0.68, "r²SCAN": 0.79}, "doubts_on_the_cross_section": "In HSE06 the capture releases over three times its relaxation energy, where one vibration gives far too little, and other routes usually take over. An attractive centre often captures much faster through its hydrogen-like states.", "direct_multiphonon_cross_section_at_300_K_cm²": {"HSE06": 7.6e-19, "DD-r²SCAN": 4.9e-23, "HISS": 3.9e-17, "r²SCAN": 6.3e-22}, "its_range_among_the_hybrids_in_decades": 5.9, "in_HSE06": {"coupling_eV_per_u½Å": 0.0091, "coupling_taken_at": "Cr_Ga(0)", "Sommerfeld_factor_at_300_K": 4.5, "coefficient_at_300_K_cm³_per_s": 1.2e-11, "cross_section_cm²": {"150 K": 3.4e-21, "450 K": 1.4e-17}, "its_activation_energy_near_300_K_eV": 0.2}}, "agreement_between_methods": {"the_level_lies": {"in the gap's lower half": "HSE06 and HISS", "in the gap's upper half": "DD-r²SCAN and r²SCAN"}, "the_lower_barrier_on_the_curves_is": {"the hole's": "HSE06 and HISS", "the electron's": "DD-r²SCAN and r²SCAN"}, "the_electron's_capture_is": {"inverted": "HSE06, DD-r²SCAN, HISS and r²SCAN"}, "the_hole's_capture_is": {"inverted": "HSE06, DD-r²SCAN, HISS and r²SCAN"}, "range_of_λ_among_the_hybrids_as_percent_of_its_mean": 18}, "atoms_in_HSE06": {"orbital_that_takes_the_carrier": "By Löwdin's projections at x = 0.5 and one k-point, which can make like atoms differ, it has 41% on Cr1 (mostly d), 15% on As2 (mostly p) and 15% on As3 (mostly p), and 6% on the half of the atoms that is furthest from the defect.", "bonds_and_near_distances_that_change_most_Å_from_0_to_-1": ["As2–Ga3 2.467 → 2.409", "Ga4–As3 2.467 → 2.409", "As4–Cr1 2.471 → 2.504", "Ga1–As1 2.469 → 2.440", "Ga2–As1 2.469 → 2.440", "As2–Ga5 2.467 → 2.440"], "columns": "atom | place at x = 0, in Å from the defect's middle | move to x = 1, in Å | moments at x = 0 and 1, in μB | Bader charges likewise", "nearest_atoms": ["Cr1 | 0.00 0.00 0.00 | 0.02 -0.09 0.02 | 3.35 3.67 | 1.01 0.96", "As1 | 1.48 1.28 1.49 | 0.00 0.01 0.00 | -0.07 0.01 | -0.86 -0.88", "As2 | 1.45 -1.49 -1.33 | 0.07 0.04 -0.10 | -0.08 0.03 | -0.83 -0.90", "As3 | -1.33 -1.48 1.45 | -0.10 0.04 0.07 | -0.09 0.03 | -0.83 -0.90", "As4 | -1.46 1.37 -1.45 | 0.02 -0.04 0.02 | 0.02 0.04 | -0.96 -0.92", "Ga1 | 2.85 2.74 0.04 | 0.00 -0.02 0.02 | 0.00 0.01 | 0.81 0.81", "Ga2 | 0.04 2.74 2.85 | 0.02 -0.02 0.00 | 0.00 0.01 | 0.81 0.81", "Ga3 | 2.85 -0.07 -2.79 | 0.06 -0.02 -0.06 | 0.00 0.01 | 0.81 0.81", "Ga4 | -2.79 -0.07 2.85 | -0.06 -0.02 0.06 | 0.00 0.01 | 0.81 0.81", "Ga5 | 0.03 -2.88 -2.78 | 0.04 0.02 -0.01 | 0.00 0.01 | 0.81 0.81"]}, "curves_in_HSE06": {"columns": "x | Q in u½Å | the cell's energy in eV above its own minimum, of Cr_Ga(0) | of Cr_Ga(-1). Brackets mark a point that the curve leaves out, as one charge's electrons are changing their state there or before it, and a dash one that wasn't obtained.", "points": ["-4.42 | -12.27 | 2.585 | –", "-3.23 | -8.97 | 1.396 | –", "-2.11 | -5.87 | 0.600 | –", "-1.02 | -2.84 | 0.140 | (0.397)", "0.00 | 0.00 | 0.000 | 0.125", "0.25 | 0.69 | 0.009 | 0.071", "0.50 | 1.39 | 0.034 | 0.032", "0.75 | 2.08 | 0.076 | 0.008", "1.00 | 2.78 | 0.135 | 0.000", "2.04 | 5.65 | (0.424) | 0.150", "3.05 | 8.48 | – | 0.619", "4.04 | 11.21 | – | 1.414", "5.05 | 14.02 | – | 2.610"]}, "host_crystal": {"primitive_cell_Å": ["2.8340 -2.8341 0.0000", "-2.8340 0.0000 -2.8340", "2.8340 2.8341 0.0000"], "supercell_matrix": [[3, 6, 3], [3, 0, 3], [3, 0, -3]], "nearest_image_Å": 17, "means_over_directions_in_r²SCAN": {"optical_permittivity": 11.67, "static_permittivity": 13.6, "mean_longitudinal_optical_phonon_meV": 36}, "masses_of_one_band_and_valley_in_HSE06": {"electron": {"density_of_states": 0.061, "harmonic_mean": 0.061}, "hole": {"density_of_states": 0.58, "harmonic_mean": 0.13}}}, "notes_on_the_results": {"notes_with_values_in_HSE06_unless_they_name_another_method": ["In this host bonds that should be equal can come out slightly unequal. "]}, "run_times": ["HSE06 relaxation and search for lower electronic states in our DFT code (216 atoms): 87 s on one H100.", "HSE06 relaxation and search for lower electronic states in our DFT code, 2 runs (216 atoms): 86 to 97 s each on one H200.", "HSE06 in our DFT code: both charges' relaxations, the points of both curves, and the searches for lower electronic states (216 atoms): 806 s on one H100.", "HSE06 relaxation of the perfect supercell, and band edges in the primitive cell, in our DFT code (216 atoms): 14 s on one H200.", "HSE06 electron–phonon couplings with the band edges in our DFT code (216 atoms): 428 s on one H200.", "DD-r²SCAN in our DFT code: both charges' relaxations, the points of both curves, and the searches for lower electronic states (216 atoms): 881 s on one H200.", "DD-r²SCAN relaxation of the perfect supercell, and band edges in the primitive cell, in our DFT code (216 atoms): 18 s on one H200.", "HISS in our DFT code: both charges' relaxations, the points of both curves, and the searches for lower electronic states (216 atoms): 843 s on one H200.", "HISS relaxation of the perfect supercell, and band edges in the primitive cell, in our DFT code (216 atoms): 31 s on one H200.", "r²SCAN in our DFT code: both charges' relaxations, the points of both curves, and the searches for lower electronic states (216 atoms): 2,656 s on 32 vCPUs (AMD EPYC).", "r²SCAN relaxation of the perfect supercell, and band edges in the primitive cell, in our DFT code (216 atoms): 35 s on 32 vCPUs (AMD EPYC)."]}